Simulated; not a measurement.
{"formula": "HgCd2Te3", "space_group": "Cc", "property": "Bader charges", "method": {"name": "r²SCAN+rVV10, with Bader's analysis of the density", "program": "our DFT code", "known_error": "In our tests on over 100 crystals, our DFT code's and VASP's mean charges of an element differed by 0.01 e in the median, and by about 0.3 e at most, in perchlorates, where our DFT code's match a calculation with all the electrons."}, "notes": ["Sites are numbered by element in the order of the structure's list, and are given only where an element's atoms differ by 0.05 e or more.", "A Bader charge is not an oxidation state: in a salt it's usually smaller, and in an alloy it also counts how the atoms share the space.", "Our own script averages the atoms' charges, and gives any maximum of the density on a bond between two like atoms of a non-metal or metalloid to those atoms.", "The values leave out spin–orbit coupling.", "The remaining notes are on the crystal's structure and ground state.", "The ground state's two gaps alone don't show whether spin–orbit coupling has inverted the bands.", "Without spin–orbit coupling, a narrow gap in r²SCAN+rVV10 of a compound of Sb, Te, Hg or Tl can be too wide as well as too narrow.", "With spin–orbit coupling a gap in r²SCAN+rVV10 is usually too narrow, unless the bands are inverted, so it needn't be nearer the real one than the gap without."], "values": {"mean_charges_e": {"Hg": 0.19, "Cd": 0.6, "Te": -0.46}, "charges_of_unlike_sites_e": {"Te1": -0.39, "Te2": -0.5, "Te3": -0.5}, "mean_basin_volumes_Å3": {"Hg": 29.8, "Cd": 24.7, "Te": 42.9}}, "structure": {"cell": {"a": 7.985, "b": 13.828, "c": 7.989, "beta": 109.52}, "sites": [["Hg", "4a", 0, 0.0832, 0], ["Cd", "4a", -0.0007, 0.4168, 0.0005], ["Cd", "4a", 0.0006, 0.25, 0.5005], ["Te", "4a", 0.3744, 0.4164, 0.1247], ["Te", "4a", 0.3751, 0.2497, 0.6261], ["Te", "4a", 0.3759, 0.0835, 0.126]], "relaxed_in": "r²SCAN+rVV10", "starting_structure": "a calculated one from the Alexandria database"}, "ground_state": {"method": "r²SCAN+rVV10", "program": "our DFT code", "energy_above_hull_meV_per_atom": 4, "magnetic_order": "none"}, "run_times": {"this_property": ["Our DFT code, r²SCAN+rVV10 single point with Bader charges (12 atoms, 96 k-points): 27 s on 16 vCPUs (AMD EPYC)."]}}